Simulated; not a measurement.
{"material": "amorphous SiO₂/largely crystalline HfO₂ with an oxide layer of 50% Gd and 50% Sm, at 3.6×10¹⁴ cations/cm²", "family": "thinner and thicker dipole layers between amorphous silica and largely crystalline hafnia", "design": {"dopant": "Sm", "codopant": "Gd", "share": 50, "cations": 4}, "added_cations_1e14_per_cm2": {"Gd": 1.81, "Sm": 1.81}, "method": "Learned potentials made this structure. NEP89 quenched the two films, and PET-MAD relaxed them, and then, with every mass set to 25 u, melted the middle of the stack at 5000 K, held it at 3200 K for 4.5 ps, cooled it to 1400 K in 9 ps and then to 100 K, and relaxed it. r²SCAN in VASP at 420 eV (PAW, Γ point, dipole correction) then relaxed it for up to 12 steps, towards 0.12 eV/Å. Atoms tagged 0 stayed where the potentials put them, and those tagged 2 moved as one body. A threshold shift is the vacuum step of a blank, which is the same stack with a layer of HfO₂, less this stack's. The learned potential is poor for open 4f shells, so it melted Y in place of Gd, and only the DFT relaxation tells the two apart. There Gd is trivalent, with its 4f electrons held in the core, so their levels are left out of the gap. The learned potential is poor for open 4f shells, so it melted Y in place of Sm, and only the DFT relaxation tells the two apart. There Sm is trivalent, with its 4f electrons held in the core, so their levels are left out of the gap. Our DFT code has no PAW file of Eu, Gd or Yb with 4f in the core, so VASP calculated these cells. The undoped ones are our DFT code's. The blank's layer has as many cations as this one. What HSE06 adds to the blank is taken from a blank with eight. No cell was tested for whether bonds still join the silica to the hafnia.", "check_against_measurements": "At this dose the method failed its check. With La, Al and Y, mean shifts from the blank were 0.165 V off, where predicting no shift gives 0.166, though the three came out in the measured order. From the stack with no layer, which wasn't the check's zero, they were 0.05 V off. The measured values were interpolated or scaled from other doses, and the other elements and quantities are unchecked at this one. Measured with Gd alone, in other stacks: about −0.35 V from a cap of unknown dose, though +0.11 V without the gate's silicon overlayer (Caraveo-Frescas et al., Applied Physics Letters, 2012). No measured shift was compared for Sm.", "limits": "There is no silicon channel, gate metal or fixed charge, and the layer was put at the interface by hand. The potentials have no explicit long-range electrostatics. PET-MAD's energies favour large dipoles more than r²SCAN's do, so it probably exaggerates differences between layers. The slab's free faces can set its gap. The melt's height is fixed by an assumed volume for each oxide, which the added thickness mostly repeats.", "note": "This is one small glass. Its step scatters from glass to glass by 0.6 to 1.2 V, depending on the layer, so only the mean of many is a prediction. A state's shares are of its weight inside VASP's PAW spheres, and another division would give other shares.", "caution": "Some of these results are doubtful; see the notes after them.", "zero_of_the_shifts": "The blank only adds HfO₂ to HfO₂, which should shift nothing, yet its vacuum step lies 0.21 ± 0.05 V from that of the stack with no layer, for an unknown cause. So the zero of these shifts is unsure by about that much, and those from the blank were mostly more negative than the measured ones.", "threshold_shift_of_all_cells_V": {"mean": -0.301, "standard_error": 0.076, "cells": 128, "mean_from_the_stack_with_no_layer": -0.088}, "r2SCAN": {"vacuum_step_hafnia_less_silica_eV": -1.22, "slab_gap_eV": 3.998, "highest_filled_state_shares": {"O": 0.93, "Si": 0.0, "Hf": 0.06, "Gd": 0.0, "Sm": 0.0}, "lowest_empty_state_shares": {"O": 0.14, "Si": 0.0, "Hf": 0.86, "Gd": 0.0, "Sm": 0.0}, "threshold_shift_V": 0.101, "largest_force_left_eV_per_angstrom": 0.58, "dopants": {"Gd": {"effective_coordination_number": 4.95, "oxygen_bond_angstrom": 2.279, "share_of_its_oxygens_on_Si": 0.5, "share_of_its_oxygens_on_Hf": 0.7}, "Sm": {"effective_coordination_number": 6.36, "oxygen_bond_angstrom": 2.395, "share_of_its_oxygens_on_Si": 0.54, "share_of_its_oxygens_on_Hf": 0.62}}, "Si_O_Si_bridges": 43, "oxygens_on_one_Si": 10, "O_O_bonds": 0}, "HSE06_on_that_structure": {"slab_gap_eV": 5.043}, "structure_from_the_learned_potentials": {"cell_angstrom": [10.5, 10.5, 28.0], "elements": "O O O O Si O O Si O O O Si O O Si O O Si O O O O O O O O O O Si O Si O Si O O Si O Si O O O O Si O Si O O Si O O Si Si Si O O Si O O O O O Si Si O Si Si O Si Si Si O O O O O O O O O O O Hf Hf O Hf Hf O O O O O O O O O O O O O Hf O Hf O Hf O O O Hf O O O O Hf O O O O O Hf O Hf O Hf Hf Hf Hf Hf Hf Hf Hf O O O Hf Hf O O Hf O O O Hf O Hf O Gd O O Sm Sm Gd O O O", "tags": "1011110101001111001100110100100110001000100101010101011100000001010010011121111122212121112221212222221212111222111122121121111121221222222211121111111111", "positions_angstrom": [[0.535, 1.631, 14.622], [8.316, 8.392, 5.539], [2.994, 3.742, 11.105], [0.55, 10.102, 12.525], [2.083, 1.818, 14.143], [5.505, 1.386, 12.976], [6.318, 6.711, 5.36], [2.652, 2.151, 11.025], [1.421, 1.264, 5.614], [6.268, 0.664, 10.404], [6.534, 1.057, 6.039], [5.37, 5.598, 6.052], [4.669, 9.104, 10.369], [4.499, 5.093, 9.563], [9.043, 7.599, 10.861], [10.182, 2.576, 12.317], [9.181, 1.003, 5.68], [1.27, 0.757, 8.911], [9.682, 6.327, 14.297], [7.719, 2.282, 11.81], [0.269, 9.429, 5.815], [5.67, 9.144, 5.847], [8.659, 4.703, 12.382], [3.168, 7.412, 9.183], [2.613, 5.385, 7.655], [5.19, 4.66, 12.223], [7.86, 4.992, 8.217], [8.038, 2.604, 7.397], [4.088, 4.941, 11.113], [3.978, 0.631, 5.815], [2.709, 4.539, 6.271], [9.093, 6.244, 10.04], [3.571, 7.932, 10.666], [3.137, 3.019, 6.568], [5.168, 0.045, 8.113], [8.206, 8.943, 8.439], [1.168, 9.906, 9.803], [0.126, 0.5, 6.198], [1.202, 4.577, 5.679], [2.591, 0.856, 7.984], [1.382, 1.963, 10.006], [9.595, 8.329, 7.861], [6.825, 8.054, 6.122], [3.704, 6.525, 11.499], [2.78, 1.459, 6.483], [3.787, 1.16, 10.341], [8.992, 4.563, 5.877], [8.476, 5.996, 13.27], [10.44, 6.802, 5.887], [7.48, 10.272, 12.603], [10.389, 5.257, 6.36], [1.015, 9.253, 11.286], [3.793, 6.082, 8.496], [0.091, 7.956, 11.111], [9.281, 3.665, 10.034], [6.684, 1.018, 11.926], [3.939, 5.173, 5.383], [8.042, 10.459, 7.874], [7.034, 8.044, 7.751], [0.086, 0.824, 7.81], [4.993, 6.322, 7.453], [9.786, 8.22, 6.245], [7.77, 4.099, 6.867], [8.252, 8.769, 10.045], [9.235, 4.966, 9.086], [4.906, 0.125, 9.737], [6.305, 4.276, 6.208], [5.329, 0.082, 6.49], [9.002, 3.305, 11.601], [7.97, 1.132, 6.762], [10.423, 5.112, 7.994], [2.541, 8.717, 11.684], [3.543, 5.743, 15.232], [2.41, 3.331, 14.702], [6.023, 7.186, 22.585], [10.32, 7.142, 18.936], [5.284, 5.224, 17.019], [5.272, 3.657, 14.853], [2.328, 7.457, 18.396], [8.644, 5.348, 16.933], [8.786, 1.935, 20.823], [2.066, 8.932, 22.212], [4.652, 0.183, 21.112], [5.417, 10.15, 15.242], [9.9, 3.685, 21.112], [6.956, 6.199, 17.49], [6.064, 5.43, 20.629], [2.08, 0.146, 17.985], [7.844, 1.503, 15.201], [3.202, 8.7, 16.07], [8.465, 7.181, 22.638], [3.213, 0.182, 22.636], [3.537, 5.433, 20.824], [10.187, 0.118, 18.993], [0.772, 7.185, 22.584], [4.791, 10.292, 18.713], [6.023, 3.682, 22.587], [0.815, 8.931, 20.627], [3.214, 3.682, 22.64], [2.065, 5.432, 22.212], [8.464, 0.182, 22.636], [7.318, 8.932, 22.213], [7.412, 7.323, 19.009], [2.066, 1.93, 22.212], [7.555, 10.337, 17.673], [0.814, 5.433, 20.625], [8.937, 9.632, 14.817], [5.176, 5.541, 13.987], [2.99, 5.064, 17.895], [3.536, 1.934, 20.823], [8.788, 8.932, 20.823], [8.785, 5.434, 20.822], [9.603, 6.964, 16.193], [0.112, 3.762, 18.955], [0.688, 5.694, 16.577], [4.616, 1.928, 16.641], [8.464, 3.684, 22.639], [6.064, 1.924, 20.63], [3.707, 3.799, 16.329], [0.813, 1.924, 20.628], [9.039, 0.152, 16.521], [8.282, 7.34, 12.297], [7.316, 1.931, 22.214], [6.47, 9.044, 18.604], [5.906, 1.683, 14.937], [1.116, 5.542, 18.543], [3.814, 0.051, 16.957], [0.802, 1.849, 18.48], [4.651, 3.684, 21.116], [0.896, 8.923, 18.516], [3.214, 7.182, 22.637], [6.064, 8.93, 20.629], [9.933, 1.905, 17.033], [9.902, 0.184, 21.11], [7.316, 5.432, 22.214], [3.536, 8.933, 20.822], [0.773, 3.684, 22.581], [4.652, 7.184, 21.113], [6.024, 0.184, 22.585], [0.772, 0.183, 22.584], [2.975, 0.675, 14.893], [3.675, 6.834, 16.969], [10.279, 8.864, 16.866], [9.902, 7.183, 21.11], [5.07, 7.657, 13.797], [3.611, 9.228, 14.02], [7.115, 5.981, 14.132], [1.951, 2.853, 17.159], [9.433, 0.756, 13.289], [0.29, 3.536, 15.813], [7.028, 8.69, 14.256], [2.434, 1.657, 12.551], [7.628, 7.635, 16.218], [5.295, 7.777, 17.609]]}, "structure_after_r2SCAN": {"cell_angstrom": [10.5, 10.5, 28.0], "elements": "O O O O Si O O Si O O O Si O O Si O O Si O O O O O O O O O O Si O Si O Si O O Si O Si O O O O Si O Si O O Si O O Si Si Si O O Si O O O O O Si Si O Si Si O Si Si Si O O O O O O O O O O O Hf Hf O Hf Hf O O O O O O O O O O O O O Hf O Hf O Hf O O O Hf O O O O Hf O O O O O Hf O Hf O Hf Hf Hf Hf Hf Hf Hf Hf O O O Hf Hf O O Hf O O O Hf O Hf O Gd O O Sm Sm Gd O O O", "tags": "1011110101001111001100110100100110001000100101010101011100000001010010011121111122212121112221212222221212111222111122121121111121221222222211121111111111", "positions_angstrom": [[0.804, 1.538, 14.615], [8.316, 8.392, 5.539], [3.104, 3.695, 11.17], [0.531, 10.146, 12.25], [2.317, 1.853, 14.118], [5.75, 1.591, 12.881], [6.318, 6.711, 5.36], [2.746, 2.112, 11.021], [1.421, 1.264, 5.614], [6.365, 0.706, 10.352], [6.534, 1.057, 6.039], [5.37, 5.598, 6.052], [4.77, 9.102, 10.387], [4.479, 5.077, 9.552], [9.127, 7.623, 10.821], [10.216, 3.144, 12.771], [9.181, 1.003, 5.68], [1.27, 0.757, 8.911], [9.847, 6.234, 14.261], [8.079, 2.198, 11.703], [0.269, 9.429, 5.815], [5.67, 9.144, 5.847], [8.369, 4.837, 12.335], [3.219, 7.434, 9.176], [2.613, 5.385, 7.655], [5.358, 4.789, 12.148], [7.86, 4.992, 8.217], [8.038, 2.604, 7.397], [4.151, 4.946, 11.124], [3.978, 0.631, 5.815], [2.709, 4.539, 6.271], [9.03, 6.277, 9.992], [3.647, 7.936, 10.66], [3.137, 3.019, 6.568], [5.168, 0.045, 8.113], [8.206, 8.943, 8.439], [1.239, 9.833, 9.656], [0.126, 0.5, 6.198], [1.202, 4.577, 5.679], [2.591, 0.856, 7.984], [1.414, 1.916, 10.06], [9.595, 8.329, 7.861], [6.825, 8.054, 6.122], [3.708, 6.524, 11.494], [2.78, 1.459, 6.483], [3.858, 1.145, 10.304], [8.992, 4.563, 5.877], [8.564, 6.108, 13.284], [10.44, 6.802, 5.887], [7.583, 10.294, 12.55], [10.389, 5.257, 6.36], [1.081, 9.209, 11.145], [3.793, 6.082, 8.496], [0.21, 7.866, 10.977], [9.45, 3.773, 10.157], [6.868, 1.06, 11.85], [3.939, 5.173, 5.383], [8.042, 10.459, 7.874], [7.034, 8.044, 7.751], [0.086, 0.824, 7.81], [4.993, 6.322, 7.453], [9.786, 8.22, 6.245], [7.77, 4.099, 6.867], [8.312, 8.807, 10.044], [9.235, 4.966, 9.086], [4.991, 0.121, 9.736], [6.305, 4.276, 6.208], [5.329, 0.082, 6.49], [9.082, 3.521, 11.731], [7.97, 1.132, 6.762], [10.423, 5.112, 7.994], [2.6, 8.749, 11.627], [3.749, 5.873, 15.094], [2.61, 3.422, 14.468], [6.515, 7.369, 22.331], [10.71, 7.314, 18.657], [5.612, 5.429, 16.744], [5.493, 3.799, 14.681], [2.701, 7.54, 18.258], [8.958, 5.463, 16.856], [9.277, 2.118, 20.569], [2.557, 9.115, 21.958], [5.144, 0.366, 20.858], [5.719, 10.338, 15.205], [10.391, 3.868, 20.858], [7.287, 6.26, 17.502], [6.556, 5.612, 20.375], [2.489, 0.335, 17.828], [8.119, 1.775, 15.022], [3.58, 8.833, 16.035], [8.957, 7.364, 22.384], [3.705, 0.365, 22.382], [4.028, 5.616, 20.57], [10.593, 0.258, 18.695], [1.264, 7.368, 22.33], [5.284, 10.459, 18.528], [6.515, 3.865, 22.333], [1.307, 9.114, 20.372], [3.705, 3.865, 22.385], [2.557, 5.615, 21.957], [8.956, 0.365, 22.382], [7.809, 9.114, 21.959], [7.882, 7.472, 18.912], [2.558, 2.113, 21.958], [7.987, 10.512, 17.5], [1.306, 5.616, 20.371], [9.167, 9.787, 14.775], [5.37, 5.692, 13.91], [3.339, 5.174, 17.714], [4.028, 2.117, 20.569], [9.279, 9.115, 20.568], [9.277, 5.616, 20.568], [9.905, 7.095, 16.148], [0.464, 3.937, 18.774], [0.992, 5.845, 16.362], [4.927, 2.144, 16.538], [8.956, 3.867, 22.385], [6.555, 2.107, 20.376], [3.9, 3.933, 16.119], [1.305, 2.107, 20.374], [9.527, 0.283, 16.456], [8.481, 7.452, 12.316], [7.808, 2.114, 21.96], [6.948, 9.14, 18.38], [6.193, 1.887, 14.837], [1.467, 5.679, 18.309], [4.241, 0.24, 16.854], [1.13, 2.062, 18.228], [5.142, 3.867, 20.862], [1.379, 9.092, 18.273], [3.705, 7.365, 22.383], [6.556, 9.113, 20.375], [10.179, 2.14, 16.885], [10.394, 0.366, 20.856], [7.808, 5.615, 21.96], [4.028, 9.116, 20.568], [1.265, 3.867, 22.327], [5.143, 7.367, 20.859], [6.515, 0.367, 22.331], [1.264, 0.366, 22.33], [3.314, 0.813, 14.863], [4.051, 6.945, 16.861], [10.737, 8.989, 16.635], [10.394, 7.366, 20.856], [5.241, 7.802, 13.669], [3.766, 9.33, 13.943], [7.264, 6.255, 14.216], [2.231, 3.034, 16.903], [9.58, 0.903, 13.217], [0.287, 3.749, 15.38], [7.225, 8.825, 14.281], [2.538, 1.541, 12.517], [7.937, 7.798, 16.298], [5.612, 7.8, 17.734]]}, "notes_on_the_results": {"known_limit": "Where our DFT code holds a lanthanide's 4f shell in the core, it uses pslibrary's PAW files with an added f projector. That projector was set by agreement with VASP, so a repeat in VASP isn't wholly independent. "}, "run_times": ["melt and quench of 2 cells with the learned potential PET-MAD, 64 runs (154 atoms): 2,703 to 4,880 s each on 4 vCPUs (AMD EPYC).", "r²SCAN relaxation in VASP, 128 runs (154 atoms): 825 to 3,685 s each on 16 vCPUs (AMD EPYC, Intel Xeon).", "HSE06 single point in VASP, 4 runs (154 atoms): 1,452 to 1,565 s each on 16 vCPUs (AMD EPYC)."]}